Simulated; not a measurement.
{"formula": "Ba2LaAg", "space_group": "P4mm", "property": "a calculation that gave no result", "of": {"calculation": "magnetocrystalline anisotropy", "settings": {"functional": "r2SCAN", "self-consistent": false}}, "method": {"name": "magnetocrystalline anisotropy, for the crystal as relaxed in r²SCAN", "program": "dft"}, "notes": ["The remaining notes are on the crystal's structure and ground state.", "r²SCAN can give a metal moments that are too large, or that the real one lacks, and can choose the wrong order."], "structure": {"cell": {"a": 4.058, "c": 10.444}, "sites": [["Ba", "1a", 0, 0, 0], ["Ba", "1b", 0.5, 0.5, 0.365], ["La", "1a", 0, 0, 0.6443], ["Ag", "1b", 0.5, 0.5, 0.7911]], "relaxed_in": "r²SCAN", "starting_structure": "a calculated one from the Alexandria database"}, "ground_state": {"method": "r²SCAN", "program": "dft", "energy_above_hull_meV_per_atom": 57, "magnetic_order": "antiferromagnetic"}, "notes_on_the_results": {"notes": ["The anisotropy is not settled, since the spins' response to spin–orbit coupling could not be solved."]}, "run_times": {"this_calculation": ["r²SCAN single point with force-theorem magnetic anisotropy, stopped by an error (8 atoms, 162 k-points, spin-polarised): 98 s on 16 vCPUs (AMD EPYC)."]}}